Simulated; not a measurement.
{"formula": "Ti2InC", "space_group": "P6_3/mmc", "property": "surface energy and work function", "of": {"face": "(1 0 -1 0)", "termination": "In (out of Ti2In), with 2 Ti (out of Ti2In) at 0.90 Å and 2 C at 1.81 Å beneath it as cut"}, "method": {"name": "r²SCAN on a slab", "program": "dft", "known_error": "In our r²SCAN tests, work functions were 0.2 eV too low on average and up to 0.7 (37 faces of 16 crystals), and five elements' mean surface energies within 21% of measurement; compounds' are untested."}, "notes": ["The surface stress is rough: in our test on one face of a metal, it went from 0.8 to 1.9 N/m with the mesh and the thickness.", "The cut isn't flat, but goes round some atoms.", "The cut breaks 27.1 Ti–Ti (2.86 to 3.13 Å), 9.0 In–In (3.13 Å), 9.0 Ti–C (2.12 Å) and 9.0 Ti–In (3.02 Å) bonds per nm², for the two new faces together.", "The slab is bare and stoichiometric. A learned potential (PET-OMat) chose its cut and starting positions, from which r²SCAN relaxed it. A reconstruction may have been missed, and no other thickness was tried."], "values": {"surface_energy_J_per_m2": 1.87, "work_function_eV": 4.06, "tensile_surface_stress_averaged_over_directions_N_per_m": 1.6, "outer_atoms_move_out_from_slab_middle_A": {"In": -0.01}}, "structure": {"cell": {"a": 3.132, "c": 14.138}, "sites": [["Ti", "4f", "1/3", "2/3", 0.5785], ["In", "2c", "1/3", "2/3", 0.25], ["C", "2a", 0, 0, 0]], "relaxed_in": "r²SCAN", "starting_structure": "a calculated one from the Materials Project", "slab": {"atoms": 32, "thickness_A": 10.8, "surface_cell": {"a": 3.13, "b": 14.14, "gamma": 90.0}}}, "ground_state": {"method": "r²SCAN", "program": "dft", "energy_above_hull_meV_per_atom": 0, "magnetic_order": "none"}, "run_times": {"this_property": ["The learned potential PET-OMat, first guess at the structure, which DFT may not use (8 atoms): 8 s on 4 vCPUs (Intel Xeon).", "The learned potential PET-OMat, screening and relaxations of candidate slabs, 3 runs (at most 112 atoms): from 64 s (1 face) to 3.1 min (13 faces) on 16 vCPUs (AMD EPYC), summing to 5.5 min.", "r²SCAN relaxation in a fixed cell (8 atoms, 144 k-points, cell with vacuum, 7 steps): 26 s on 4 vCPUs (AMD EPYC).", "r²SCAN relaxation in a fixed cell, 2 runs (32 atoms, 36 k-points, cell with vacuum): 38 s (5 steps) and 2.5 min (7 steps) on 16 vCPUs (AMD EPYC).", "r²SCAN single point, 4 runs (8 atoms): from 34 s (1,620 k-points) to 3.3 min (1,800 k-points) on 4 vCPUs (AMD EPYC), summing to 7.0 min.", "r²SCAN single point, 2 runs (32 atoms, 72 k-points, cell with vacuum): 49 to 80 s each on 16 vCPUs (AMD EPYC).", "Together these used 3.4 vCPU-hours.", "These runs were for 3 cuts of its faces together."]}}